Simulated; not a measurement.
{"material": "Ta₃Sn on AlN(10-10)", "family": "contacts to nitride semiconductors", "design": {"semiconductor": "AlN", "face": "(10-10)", "contact": "Ta3Sn"}, "name": "Ta₃Sn on AlN(10-10)", "semiconductor": "AlN", "semiconductor_face": "(10-10)", "contact": "Ta3Sn", "contact_structure": "relaxed from COD 4123983", "contact_space_group": "Pm-3n", "spin": "none, so any magnetic order is left out", "terminating_element": null, "segregated_element": null, "method": "Periodic cells of alternating semiconductor and contact, each with two interfaces and its own orientation of the contact, which takes the strain. The learned potential PET-MAD chose each cell's endings and arrangement. Our DFT code then relaxed all but the semiconductor's middle in r²SCAN (PAW, 480 eV). A barrier joins r²SCAN's Fermi level to the bulk's HSE06 band edges through the electrostatic potential in that middle, with spin–orbit coupling in the valence edge. It and the interface energy are means of the cell's two interfaces. The interface energy is against the bulk semiconductor and the strained contact, whose strain energy is the learned potential's, at the chemical potentials given, which are in the middle of any range that is left free, and against the pure element for any added atoms. That with no reservoir has each cell at the potentials that favour it least, of those that the two crystals allow. A relaxation has settled once its forces are under 0.12 eV/Å and the next step promises under 0.03 eV, or once they are under 0.35 eV/Å and two steps have gained under 0.03 eV.", "check_against_measurements": {"summary": "This method failed its comparison with measurements on such contacts. Against published electron barriers of 13 contacts on GaN and AlN, it was 1.16 eV off (root mean square), though studies of n-type and p-type layers differ by more than that among themselves. Within one study, the difference between two contacts was 1.00 eV off, which is worse than the 0.42 eV of predicting none. AlGaN₂, BN, most compounds and interface energies are unchecked. That comparison came before the search was made to favour stoichiometric faces, and a rerun of most of its cases was still worse than predicting none. The calculated gaps of GaN and AlN are 3.15 and 5.61 eV, against a measured 3.43 (Liu et al., MRS Proceedings) and 6.02 (Physical Review B 82, 075208, 2010). So these values are this method's, and aren't known to be a real contact's.", "properties": {}}, "notes": ["with one cell, the barrier is that of the arrangement found, and another search could give a different one", "every interface is clean and at 0 K; the search lets the outer 3 to 4 Å of each crystal mix, which for a reactive metal can take up most or all of the contact, as that may be only 11 Å thick", "the search is short and can miss the lowest arrangement, and the barriers have no image lowering or band bending", "the k-mesh is shifted to leave out the zone's centre, so states at a band's very edge aren't sampled; a negative barrier means that the Fermi level lies in the band, and its size is rough", "VASP supplied the band edges' small steps from the k-mesh to the true extrema, and the spin–orbit shift", "in choosing the cells, any more or less N than a stoichiometric face has was priced at whichever end of the semiconductor's range of chemical potentials favours it least"], "electron_barrier_eV": 2.6, "hole_barrier_eV": 3.01, "hse06_band_gap_eV": 5.61, "interface_energy_J_per_m2": 2.5, "interface_energy_with_no_reservoir_J_per_m2": 2.53, "values_are": "means over the cells", "cells_without_a_result": 0, "barrier_standard_error_eV": 0.27, "barrier_standard_error_is": "from the 0.27 eV by which such a contact's cells usually scatter", "chemical_potentials_against_the_elements_eV": {"Al": -1.63, "N": -1.63, "Ta": -0.08, "Sn": -0.23}, "cells": [{"contact_face": "(210)", "contact_strains_percent": [5.0, -6.0], "area_angstrom2": 61.8, "formula": "Al72N72Sn12Ta34", "electron_barrier_eV": 2.6, "hole_barrier_eV": 3.01, "interface_energy_J_per_m2": 2.5, "rough_electron_barriers_at_the_semiconductors_upper_and_lower_faces_from_the_field_in_its_middle_eV": [2.48, 2.71], "k_mesh": [6, 2, 1], "largest_force_eV_per_angstrom": 0.11, "relaxation_settled": true, "thickest_mixed_layer_angstrom": 0.0, "contact_atoms": 46, "contact_atoms_over_3.6_angstrom_from_the_semiconductors": 31, "structure_from_the_learned_potential": {"lattice_angstrom": [[0.0, 4.974, 0.0], [-12.424, 0.0, 0.0], [0.772, -2.316, 38.583]], "species": ["Ta", "Sn", "Ta", "Ta", "Ta", "Ta", "Ta", "Sn", "Ta", "Ta", "Ta", "Ta", "Ta", "Sn", "Al", "N", "Al", "N", "Al", "N", "N", "Al", "N", "N", "Al", "N", "Al", "N", "Al", "Al", "Al", "Al", "N", "N", "N", "N", "Al", "Al", "N", "N", "N", "N", "Al", "Al", "Al", "Al", "Al", "N", "Al", "N", "Al", "N", "Al", "N", "Al", "N", "Al", "N", "Al", "N", "Al", "N", "Al", "N", "Al", "N", "Al", "N", "Al", "N", "Al", "N", "Al", "N", "Al", "N", "Al", "N", "Al", "N", "Al", "N", "Al", "N", "Al", "N", "Al", "N", "Al", "N", "Al", "N", "Al", "N", "Al", "N", "Al", "N", "Al", "N", "Al", "N", "Al", "N", "Al", "N", "Al", "N", "Al", "N", "Al", "N", "Al", "N", "Al", "N", "Al", "N", "Al", "N", "Al", "N", "Al", "N", "Al", "N", "Al", "Al", "Al", "Al", "N", "N", "N", "N", "Al", "Al", "N", "N", "Al", "N", "Al", "N", "N", "Al", "N", "Al", "Al", "N", "N", "Al", "N", "Al", "Al", "Al", "N", "N", "N", "Al", "Ta", "Sn", "Ta", "Sn", "Ta", "Ta", "Ta", "Sn", "Ta", "Ta", "Ta", "Ta", "Sn", "Ta", "Ta", "Sn", "Ta", "Ta", "Ta", "Sn", "Ta", "Ta", "Ta", "Sn", "Ta", "Ta", "Ta", "Sn", "Ta", "Ta", "Ta", "Sn"], "cartesian_positions_angstrom": [[-12.062, 4.828, -16.223], [-10.736, 2.36, -15.834], [-4.593, 1.117, -15.633], [-1.442, 2.382, -15.56], [-4.626, 3.595, -15.54], [-7.683, 2.364, -15.546], [-9.45, 4.822, -14.968], [-2.091, 4.933, -14.271], [-6.925, 4.919, -14.12], [-11.619, 0.845, -13.638], [-3.111, 2.459, -13.296], [-9.35, 2.574, -13.229], [-12.145, 3.288, -13.2], [-6.016, 2.373, -13.14], [-9.348, 5.016, -11.353], [-3.108, 3.071, -11.258], [-3.1, 4.969, -11.224], [-9.294, 3.104, -11.242], [-6.24, 4.982, -11.22], [-0.024, 3.132, -11.164], [-6.196, 3.102, -11.112], [-12.422, 5.018, -11.094], [-7.809, 0.603, -10.351], [-4.651, 0.589, -10.35], [-10.86, 2.506, -10.323], [-1.58, 0.611, -10.299], [-7.765, 2.494, -10.296], [-10.84, 0.622, -10.297], [-1.564, 2.499, -10.31], [-4.641, 2.486, -10.289], [-7.78, 4.979, -8.522], [-4.66, 4.973, -8.51], [-10.865, 3.087, -8.539], [-7.772, 3.083, -8.524], [-4.648, 3.078, -8.52], [-1.56, 3.084, -8.532], [-10.853, 4.983, -8.492], [-1.564, 4.977, -8.482], [-6.217, 0.596, -7.647], [-12.424, 0.6, -7.633], [-3.114, 0.597, -7.622], [-9.313, 0.601, -7.616], [-12.421, 2.499, -7.623], [-6.214, 2.495, -7.619], [-9.318, 2.496, -7.611], [-3.105, 2.493, -7.606], [-6.213, 0.014, -5.827], [-6.211, 3.088, -5.839], [-3.108, 0.011, -5.813], [-3.104, 3.088, -5.832], [0.001, 0.014, -5.819], [-0.0, 3.089, -5.841], [-9.316, 0.012, -5.814], [-9.319, 3.089, -5.833], [-7.765, 2.501, -4.931], [-7.765, 0.602, -4.931], [-4.659, 2.501, -4.931], [-4.659, 0.602, -4.931], [-1.553, 2.501, -4.931], [-1.553, 0.602, -4.931], [-10.871, 2.501, -4.931], [-10.871, 0.602, -4.931], [-4.659, 0.014, -3.138], [-4.659, 3.089, -3.138], [-1.553, 0.014, -3.138], [-1.553, 3.089, -3.138], [-10.871, 0.014, -3.138], [-10.871, 3.089, -3.138], [-7.765, 0.014, -3.138], [-7.765, 3.089, -3.138], [-6.212, 2.501, -2.242], [-6.212, 0.602, -2.242], [-3.106, 2.501, -2.242], [-3.106, 0.602, -2.242], [0.0, 2.501, -2.242], [0.0, 0.602, -2.242], [-9.318, 2.501, -2.242], [-9.318, 0.602, -2.242], [-3.106, 0.014, -0.448], [-3.106, 3.089, -0.448], [0.0, 0.014, -0.448], [0.0, 3.089, -0.448], [-9.318, 0.014, -0.448], [-9.318, 3.089, -0.448], [-6.212, 0.014, -0.448], [-6.212, 3.089, -0.448], [-4.659, 2.501, 0.448], [-4.659, 0.602, 0.448], [-1.553, 2.501, 0.448], [-1.553, 0.602, 0.448], [-10.871, 2.501, 0.448], [-10.871, 0.602, 0.448], [-7.765, 2.501, 0.448], [-7.765, 0.602, 0.448], [-1.553, 0.014, 2.242], [-1.553, 3.089, 2.242], [-10.871, 0.014, 2.242], [-10.871, 3.089, 2.242], [-7.765, 0.014, 2.242], [-7.765, 3.089, 2.242], [-4.659, 0.014, 2.242], [-4.659, 3.089, 2.242], [-3.106, 2.501, 3.138], [-3.106, 0.602, 3.138], [0.0, 2.501, 3.138], [0.0, 0.602, 3.138], [-9.318, 2.501, 3.138], [-9.318, 0.602, 3.138], [-6.212, 2.501, 3.138], [-6.212, 0.602, 3.138], [0.0, 0.014, 4.931], [0.0, 3.089, 4.931], [-9.318, 0.014, 4.931], [-9.318, 3.089, 4.931], [-6.212, 0.014, 4.931], [-6.212, 3.089, 4.931], [-3.106, 0.014, 4.931], [-3.106, 3.089, 4.931], [-1.552, 2.501, 5.818], [-1.551, 0.602, 5.842], [-10.875, 2.504, 5.824], [-10.873, 0.603, 5.849], [-7.766, 2.497, 5.806], [-7.768, 0.601, 5.83], [-4.652, 2.498, 5.814], [-4.658, 0.6, 5.839], [-7.772, 4.978, 7.604], [-4.647, 4.978, 7.619], [-1.548, 4.986, 7.624], [-10.882, 4.992, 7.634], [-7.768, 3.082, 7.609], [-1.55, 3.09, 7.622], [-4.635, 3.08, 7.622], [-10.883, 3.092, 7.641], [-6.2, 2.477, 8.449], [-9.319, 2.495, 8.478], [-6.222, 0.585, 8.508], [-9.316, 0.601, 8.54], [-3.083, 2.488, 8.512], [-3.093, 0.593, 8.544], [-0.021, 2.508, 8.523], [-0.008, 0.61, 8.569], [-6.195, 3.065, 10.243], [-6.227, 4.957, 10.28], [-9.302, 3.105, 10.302], [-9.319, 4.993, 10.323], [-3.087, 4.977, 10.326], [-0.045, 3.127, 10.341], [-3.052, 3.084, 10.345], [-0.013, 5.016, 10.363], [-4.678, 0.595, 11.108], [-7.749, 2.451, 11.083], [-10.882, 2.578, 11.151], [-4.624, 2.467, 11.141], [-10.851, 0.68, 11.195], [-7.775, 0.561, 11.258], [-1.57, 0.616, 11.32], [-1.548, 2.543, 11.396], [-10.987, 0.863, 13.244], [-4.611, 0.243, 13.277], [-1.397, 0.134, 13.336], [-6.328, 2.765, 13.321], [-7.864, 0.21, 13.388], [-11.495, 3.423, 13.773], [-3.632, 2.749, 14.148], [-8.882, 2.587, 14.674], [-1.217, 2.441, 15.124], [-3.044, 0.073, 15.698], [-6.187, 1.341, 15.777], [-9.323, 0.063, 15.84], [0.004, -0.008, 15.976], [-6.164, 3.847, 15.894], [-11.187, 2.474, 16.52], [-3.667, 2.561, 17.018], [-8.749, 2.563, 17.625], [-10.497, 0.032, 18.209], [-1.27, 3.757, 18.271], [-7.441, 0.088, 18.187], [-1.272, 1.277, 18.25], [-4.39, 0.074, 18.18], [-6.162, 2.57, 18.73], [-11.229, 2.526, 19.436], [-3.799, 2.544, 19.969], [-5.582, 0.051, 20.544], [-8.712, 3.77, 20.498], [-2.572, 0.058, 20.607], [-8.728, 1.292, 20.512], [-11.977, 0.038, 20.622], [-1.284, 2.54, 21.22], [-6.306, 2.536, 21.646]]}, "structure_relaxed_in_r2scan": {"lattice_angstrom": [[0.0, 4.974, 0.0], [-12.424, 0.0, 0.0], [0.909, -2.369, 38.598]], "species": ["Ta", "Sn", "Ta", "Ta", "Ta", "Ta", "Ta", "Sn", "Ta", "Ta", "Ta", "Ta", "Ta", "Sn", "Al", "N", "Al", "N", "Al", "N", "N", "Al", "N", "N", "Al", "N", "Al", "N", "Al", "Al", "Al", "Al", "N", "N", "N", "N", "Al", "Al", "N", "N", "N", "N", "Al", "Al", "Al", "Al", "Al", "N", "Al", "N", "Al", "N", "Al", "N", "Al", "N", "Al", "N", "Al", "N", "Al", "N", "Al", "N", "Al", "N", "Al", "N", "Al", "N", "Al", "N", "Al", "N", "Al", "N", "Al", "N", "Al", "N", "Al", "N", "Al", "N", "Al", "N", "Al", "N", "Al", "N", "Al", "N", "Al", "N", "Al", "N", "Al", "N", "Al", "N", "Al", "N", "Al", "N", "Al", "N", "Al", "N", "Al", "N", "Al", "N", "Al", "N", "Al", "N", "Al", "N", "Al", "N", "Al", "N", "Al", "N", "Al", "N", "Al", "Al", "Al", "Al", "N", "N", "N", "N", "Al", "Al", "N", "N", "Al", "N", "Al", "N", "N", "Al", "N", "Al", "Al", "N", "N", "Al", "N", "Al", "Al", "Al", "N", "N", "N", "Al", "Ta", "Sn", "Ta", "Sn", "Ta", "Ta", "Ta", "Sn", "Ta", "Ta", "Ta", "Ta", "Sn", "Ta", "Ta", "Sn", "Ta", "Ta", "Ta", "Sn", "Ta", "Ta", "Ta", "Sn", "Ta", "Ta", "Ta", "Sn", "Ta", "Ta", "Ta", "Sn"], "cartesian_positions_angstrom": [[-12.159, 4.91, -16.252], [-10.814, 2.458, -15.801], [-4.706, 1.135, -15.776], [-1.522, 2.382, -15.536], [-4.678, 3.613, -15.511], [-7.812, 2.432, -15.482], [-9.548, 4.93, -14.761], [-2.285, 4.879, -14.364], [-6.92, 5.03, -14.113], [-11.991, 0.934, -13.75], [-3.236, 2.334, -13.279], [-9.447, 2.557, -13.208], [-12.194, 3.35, -13.185], [-6.09, 2.507, -13.139], [-9.3, 4.998, -11.358], [-3.109, 3.11, -11.288], [-3.096, 5.02, -11.274], [-9.282, 3.077, -11.225], [-6.262, 4.981, -11.251], [-0.006, 3.194, -11.134], [-6.211, 3.108, -11.028], [-12.433, 5.088, -11.113], [-7.805, 0.597, -10.308], [-4.655, 0.601, -10.355], [-10.856, 2.519, -10.328], [-1.589, 0.649, -10.285], [-7.765, 2.478, -10.273], [-10.821, 0.633, -10.312], [-1.57, 2.538, -10.339], [-4.639, 2.497, -10.303], [-7.778, 4.977, -8.524], [-4.657, 4.983, -8.542], [-10.863, 3.096, -8.527], [-7.779, 3.082, -8.49], [-4.639, 3.086, -8.51], [-1.561, 3.102, -8.53], [-10.851, 4.994, -8.521], [-1.566, 4.998, -8.504], [-6.21, 0.599, -7.64], [-12.42, 0.609, -7.634], [-3.115, 0.607, -7.618], [-9.318, 0.602, -7.607], [-12.423, 2.512, -7.637], [-6.209, 2.501, -7.627], [-9.323, 2.497, -7.608], [-3.1, 2.504, -7.614], [-6.212, 0.016, -5.839], [-6.21, 3.089, -5.828], [-3.109, 0.015, -5.828], [-3.104, 3.091, -5.822], [0.002, 0.019, -5.835], [-0.0, 3.092, -5.835], [-9.318, 0.013, -5.824], [-9.321, 3.09, -5.818], [-7.765, 2.501, -4.931], [-7.765, 0.602, -4.931], [-4.659, 2.501, -4.931], [-4.659, 0.602, -4.931], [-1.553, 2.501, -4.931], [-1.553, 0.602, -4.931], [-10.871, 2.501, -4.931], [-10.871, 0.602, -4.931], [-4.659, 0.014, -3.138], [-4.659, 3.089, -3.138], [-1.553, 0.014, -3.138], [-1.553, 3.089, -3.138], [-10.871, 0.014, -3.138], [-10.871, 3.089, -3.138], [-7.765, 0.014, -3.138], [-7.765, 3.089, -3.138], [-6.212, 2.501, -2.242], [-6.212, 0.602, -2.242], [-3.106, 2.501, -2.242], [-3.106, 0.602, -2.242], [0.0, 2.501, -2.242], [0.0, 0.602, -2.242], [-9.318, 2.501, -2.242], [-9.318, 0.602, -2.242], [-3.106, 0.014, -0.448], [-3.106, 3.089, -0.448], [0.0, 0.014, -0.448], [0.0, 3.089, -0.448], [-9.318, 0.014, -0.448], [-9.318, 3.089, -0.448], [-6.212, 0.014, -0.448], [-6.212, 3.089, -0.448], [-4.659, 2.501, 0.448], [-4.659, 0.602, 0.448], [-1.553, 2.501, 0.448], [-1.553, 0.602, 0.448], [-10.871, 2.501, 0.448], [-10.871, 0.602, 0.448], [-7.765, 2.501, 0.448], [-7.765, 0.602, 0.448], [-1.553, 0.014, 2.242], [-1.553, 3.089, 2.242], [-10.871, 0.014, 2.242], [-10.871, 3.089, 2.242], [-7.765, 0.014, 2.242], [-7.765, 3.089, 2.242], [-4.659, 0.014, 2.242], [-4.659, 3.089, 2.242], [-3.106, 2.501, 3.138], [-3.106, 0.602, 3.138], [0.0, 2.501, 3.138], [0.0, 0.602, 3.138], [-9.318, 2.501, 3.138], [-9.318, 0.602, 3.138], [-6.212, 2.501, 3.138], [-6.212, 0.602, 3.138], [0.0, 0.014, 4.931], [0.0, 3.089, 4.931], [-9.318, 0.014, 4.931], [-9.318, 3.089, 4.931], [-6.212, 0.014, 4.931], [-6.212, 3.089, 4.931], [-3.106, 0.014, 4.931], [-3.106, 3.089, 4.931], [-1.55, 2.502, 5.828], [-1.55, 0.604, 5.829], [-10.876, 2.508, 5.839], [-10.873, 0.606, 5.84], [-7.766, 2.499, 5.817], [-7.767, 0.603, 5.822], [-4.654, 2.499, 5.823], [-4.658, 0.601, 5.829], [-7.774, 4.986, 7.614], [-4.648, 4.981, 7.628], [-1.544, 4.988, 7.626], [-10.884, 5.004, 7.645], [-7.767, 3.088, 7.604], [-1.544, 3.092, 7.613], [-4.64, 3.082, 7.611], [-10.887, 3.1, 7.642], [-6.2, 2.484, 8.468], [-9.319, 2.51, 8.496], [-6.223, 0.59, 8.502], [-9.316, 0.615, 8.527], [-3.082, 2.489, 8.51], [-3.088, 0.592, 8.526], [-0.024, 2.52, 8.557], [-0.012, 0.62, 8.558], [-6.189, 3.074, 10.24], [-6.223, 4.962, 10.3], [-9.292, 3.133, 10.286], [-9.332, 5.019, 10.337], [-3.08, 4.966, 10.328], [-0.062, 3.143, 10.356], [-3.058, 3.081, 10.29], [-0.014, 5.034, 10.376], [-4.665, 0.593, 11.096], [-7.745, 2.466, 11.11], [-10.873, 2.631, 11.164], [-4.598, 2.472, 11.146], [-10.866, 0.741, 11.167], [-7.781, 0.578, 11.246], [-1.565, 0.606, 11.321], [-1.602, 2.54, 11.423], [-10.909, 0.909, 13.247], [-4.507, 0.265, 13.28], [-1.337, 0.039, 13.325], [-6.283, 2.785, 13.326], [-7.925, 0.157, 13.373], [-11.193, 3.502, 13.867], [-3.569, 2.77, 14.121], [-8.719, 2.539, 14.796], [-1.116, 2.454, 15.022], [-2.93, 0.058, 15.69], [-6.188, 1.317, 15.821], [-9.276, 0.036, 15.885], [0.064, 0.018, 15.977], [-6.048, 3.837, 15.941], [-11.119, 2.499, 16.516], [-3.595, 2.538, 17.003], [-8.68, 2.546, 17.703], [-10.406, 0.025, 18.252], [-1.218, 3.765, 18.291], [-7.371, 0.068, 18.219], [-1.216, 1.281, 18.24], [-4.312, 0.052, 18.177], [-6.111, 2.557, 18.776], [-11.173, 2.514, 19.432], [-3.73, 2.555, 19.946], [-5.515, 0.063, 20.601], [-8.682, 3.783, 20.527], [-2.502, 0.074, 20.602], [-8.669, 1.303, 20.55], [-11.928, 0.019, 20.62], [-1.22, 2.545, 21.155], [-6.289, 2.547, 21.685]]}}], "run_times": ["structure search with the learned potential PET-MAD (190 atoms): 719 s on 16 vCPUs (Intel Xeon).", "r²SCAN relaxation in our DFT code (190 atoms): 617 s on 16 vCPUs (Intel Xeon).", "r²SCAN single point in our DFT code (190 atoms): 624 s on 16 vCPUs (Intel Xeon)."]}